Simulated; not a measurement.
{"subject": "Diffusion of one Y adatom on bare AlN(10-10)", "series": ["Adatoms on bare AlN(10-10), in which the adatom changes", "Y adatoms on bare faces of compounds and semiconductors, in which the substrate changes"], "substrate": "The cell has Al₄₈N₄₈ and one adatom, in 10.56 × 9.95 Å at 118°, and is 24.4 Å high. The slab was cut from the bulk crystal, with 4 bilayers and a bare, relaxed back. The lowest 2 are held. Its lattice constants are r²SCAN+rVV10's. The clean slab was relaxed in each semilocal method, also from one random shake, which found nothing lower by over 0.02 eV.", "method": {"r²SCAN+rVV10": "Plane-wave PAW in the DFT code, with a cutoff of 510 eV (the middle of a smooth one), 2 × 2 k-points centred on Γ, Gaussian smearing of 0.01 eV extrapolated to zero, and a dipole correction. Spin is collinear, with a free moment. Each site and saddle is converged to 0.03 eV/Å on DFT's own forces, and each saddle's DFT curvature along its path is negative or nearly zero, unless a doubt says otherwise. Forces had an SCF tolerance of 1e-6 eV an atom, which is looser than the default. Each energy had the default, and the program's search for lower electronic states.", "rev-vdW-DF2": "Converged in the same way in the same cell, with a cutoff of 510 eV. Its points began at r²SCAN+rVV10's, and it had no search of its own for other sites or paths.", "PBEsol": "Converged in the same way in the same cell, with a cutoff of 510 eV. Its points began at r²SCAN+rVV10's, and it had no search of its own for other sites or paths.", "HSE06+D3(BJ)": "Single points on r²SCAN+rVV10's structures, at 510 eV, with the search for lower electronic states. D3 has its published weights, under which its coefficients can jump along a path, so the barriers are HSE06's without it. Only each route's highest saddle was repeated.", "search": "The learned potential PET-MAD-S v1.6.0 and then PET-OMat-S v1.0.0, corrected to this case's 31 r²SCAN+rVV10 points, proposed the structures. From 14 unlike places it found 1 site and traced 2 paths between sites. Exchange with the surface's atoms isn't covered. Every energy here is DFT's, but which sites a saddle joins, and the stability of each point in other directions, rest on that corrected potential. One more round let routes stop at minima beneath the surface that lie above the lowest site, and gave no clearly lower route on the corrected potential.", "left_out": "The energies have no zero-point or thermal part, and no spin–orbit coupling. The cell is neutral, and the surface has no defects but those named."}, "known_errors": ["Against 87 measured barriers on flat faces, mostly of metals, r²SCAN+rVV10's median error is 26% (0.08 eV), more often too high than too low, which misses our mark of 20%. Between cases that share an adatom or a substrate and differ by over 0.1 eV, it has the right order in 169 of 186 pairs, with a mean error of 47% of the mean difference. The measurements have errors too, and those of different laboratories sometimes differ severalfold. Only 9 of them aren't on metals (Ge(001), Si(001), TiO2(110), graphene), and there the median error is 31% (0.09 eV), or 26% in PBEsol.", "Against 26 measured adsorption energies of metal atoms, nearly all on metals, r²SCAN+rVV10's median error is 26% (0.53 eV; always guessing the measured median gives 15%), and it binds too strongly in 21. That misses our mark of 10%.", "A harder search from other starts, begun on another potential, was made for 19 random cases of this sort (4 slower ones, on the less symmetric faces above all, had not ended, and may do worse). It changed 1 of 18 barriers by over 0.03 eV (+0.12 eV), and 3 more had a value in only one of the searches. Rearranged structures are only met by chance, and it met one over 0.1 eV below the usual search's lowest in 4 of those cases. In one its lowest site was 0.1 eV (3%) lower.", "Thicker or wider slabs of this sort weren't tried with an adatom."], "meanings": "An adsorption energy is from the clean slab and the free atom, and is negative where the atom binds. A barrier for hopping is the highest saddle on the lowest route that was found from the adatom's lowest site to a copy of it, less that site's energy. A structure counts as rearranged, and not as a site, if an atom of the slab has left its place, or if the adatom lies over 2 Å below where it would touch the slab from above (by covalent radii).", "doubts": ["Some of these results are doubtful; see the notes after them."], "energies_eV": {"barrier for hopping, in the easiest direction": {"r²SCAN+rVV10": 0.82, "rev-vdW-DF2": 0.739, "PBEsol": 0.829, "HSE06": 0.673}, "barrier for hopping, in any other direction": {"r²SCAN+rVV10": 2.689, "rev-vdW-DF2": 2.618, "PBEsol": 2.791, "HSE06": 2.577}, "adsorption energy": {"r²SCAN+rVV10": -4.441, "rev-vdW-DF2": -4.293, "PBEsol": -4.564, "HSE06+D3(BJ)": -4.401}}, "agreement_between_methods": ["The barrier for hopping spans 0.156 eV among these 4 methods, or 20% of their mean size.", "The adsorption energy spans 0.271 eV among these 4 methods, or 6% of their mean size.", "They agree on the sign of each energy that more than one of them gives."], "rates_per_second": {"about": "At 25, 100, 250 and 400 °C, for crossing one copy of that saddle from the site that its barrier counts from, by transition-state theory with no tunnelling or recrossing. Every method takes r²SCAN+rVV10's prefactors, which treat the adatom alone, on a held slab, as a quantum harmonic oscillator. The prefactors haven't been checked against measurements, and an error of 0.1 eV in a barrier changes a rate 49-fold at 25 °C and 5.6-fold at 400 °C.", "hopping, in the easiest direction": {"prefactor": "6.1e12, 6.0e12, 6.0e12, 6.0e12 (from vibrations of 3.3, 4.1 and 7.0 THz at the site, and 2.3 and 7.0 THz across the saddle)", "r²SCAN+rVV10": "8.4e-2, 5.1e1, 7.5e4, 4.3e6", "rev-vdW-DF2": "2.0e0, 6.3e2, 4.5e5, 1.7e7", "PBEsol": "5.9e-2, 3.8e1, 6.2e4, 3.7e6", "HSE06": "2.6e1, 4.9e3, 2.0e6, 5.5e7", "fastest_over_slowest": "4.3e2, 1.3e2, 32, 15"}, "hopping, in any other direction": {"prefactor": "1.3e13, 1.2e13, 1.2e13, 1.2e13 (from vibrations of 3.3, 4.1 and 7.0 THz at the site, and 2.4 and 3.3 THz across the saddle)", "r²SCAN+rVV10": "4.4e-33, 5.9e-24, 1.5e-13, 8.8e-8", "rev-vdW-DF2": "7.0e-32, 5.4e-23, 7.2e-13, 3.0e-7", "PBEsol": "8.3e-35, 2.5e-25, 1.6e-14, 1.5e-8", "HSE06": "3.5e-31, 1.9e-22, 1.8e-12, 6.1e-7", "fastest_over_slowest": "4.1e3, 7.8e2, 1.2e2, 40"}}, "routes_in_r²SCAN+rVV10": {"barrier for hopping, in the easiest direction": "The route runs along [1-210]. On the corrected potential the route has 1 move, of 3.1 Å, and advances by (-2.7, -1.5) Å.", "barrier for hopping, in any other direction": "The route runs across [1-210]. On the corrected potential the route has 1 move, of 5.0 Å, and advances by (-2.3, 4.4) Å."}, "sites_and_saddles_in_r²SCAN+rVV10": {"lowest site": {"nearest_neighbours_A": "1 N at 2.19, 1 N at 2.21, 1 Al at 2.77, 1 Al at 3.01, 1 Al at 3.04", "height_over_the_clean_slab's_outermost_atom_A": 1.73, "most_displaced_atom_of_the_slab": "Al, by 0.31 Å", "adatom's_Bader_charge_e": 1.31, "adatom's_Hirshfeld_moment_muB": 0.34, "cell's_moment_muB": 1.0, "highest_filled_and_lowest_empty_level_at_the_sampled_k_points_from_the_vacuum_eV": {"r²SCAN+rVV10": [-3.22, -2.36], "HSE06+D3(BJ)": [-3.29, -2.25]}, "atoms_around_the_adatom_A": "Y 0.00 0.00 0.00; N 1.30 0.58 -1.67; N -1.26 -0.77 -1.64; Al -0.26 0.44 -2.73; Al 2.24 -1.10 -1.68; Al -0.39 -2.47 -1.74; N -1.15 2.08 -2.64; N 1.20 -2.30 -2.65; Al -0.15 3.43 -1.79; Al -2.83 2.02 -1.86; Al 2.47 1.85 -2.47; Al -2.97 -1.05 -2.46"}, "saddle of the hop in the easiest direction": {"energy_over_the_lowest_site_eV": 0.82, "nearest_neighbours_A": "1 N at 2.04", "height_over_the_clean_slab's_outermost_atom_A": 1.94, "most_displaced_atom_of_the_slab": "Al, by 0.33 Å", "adatom's_Bader_charge_e": 1.19, "adatom's_Hirshfeld_moment_muB": 0.08, "cell's_moment_muB": 1.0, "highest_filled_and_lowest_empty_level_at_the_sampled_k_points_from_the_vacuum_eV": {"r²SCAN+rVV10": [-3.17, -2.34], "HSE06+D3(BJ)": [-3.3, -2.01]}, "adatom's_rough_share_of_the_motion_along_the_path": 0.95, "atoms_around_the_adatom_A": "Y 0.00 0.00 0.00; N 0.23 -0.40 -1.98; Al 1.14 -2.11 -1.88; Al -1.46 -0.60 -2.81; Al 1.33 0.90 -2.81; Al -1.28 2.41 -1.86; N -2.48 -1.83 -1.90; N 2.92 1.05 -1.90; N -2.31 1.08 -2.79; N 0.41 2.53 -2.79"}, "saddle of the hop in another direction": {"energy_over_the_lowest_site_eV": 2.689, "nearest_neighbours_A": "2 Al at 2.89", "height_over_the_clean_slab's_outermost_atom_A": 2.25, "most_displaced_atom_of_the_slab": "Al, by 0.10 Å", "adatom's_Bader_charge_e": 0.52, "adatom's_Hirshfeld_moment_muB": 0.3, "cell's_moment_muB": 1.0, "highest_filled_and_lowest_empty_level_at_the_sampled_k_points_from_the_vacuum_eV": {"r²SCAN+rVV10": [-3.83, -2.71], "HSE06+D3(BJ)": [-3.93, -2.43]}, "adatom's_rough_share_of_the_motion_along_the_path": 0.93, "atoms_around_the_adatom_A": "Y 0.00 0.00 0.00; Al 1.23 1.10 -2.37; Al -1.60 -0.41 -2.37; N 0.14 -0.26 -3.09; N 0.33 2.65 -2.23; N -2.39 1.20 -2.23; Al 1.03 -1.93 -3.04; N 2.66 -1.71 -2.23; N -0.06 -3.17 -2.23; Al -1.30 2.43 -3.02"}}, "clean_surface": {"band_edges_on_a_Γ_centred_2x2_mesh_from_the_vacuum_eV": {"r²SCAN+rVV10": [-5.83, -2.68], "HSE06+D3(BJ)": [-6.3, -2.43]}, "the_same_at_the_k_points_of_the_adatom's_runs,_which_can_miss_the_edges": {"r²SCAN+rVV10": [-5.83, -2.68], "HSE06+D3(BJ)": [-6.3, -2.43]}}, "free_atom": {"moment_muB": {"r²SCAN+rVV10": 1.0, "rev-vdW-DF2": 1.0, "PBEsol": 1.0, "HSE06+D3(BJ)": 1.0}}, "notes_on_the_results": {"doubts": ["For the saddle of the hop in another direction, the program warned in HSE06+D3(BJ) that D3's coefficients switch near this geometry, which affects the adsorption energy."]}, "run_times": ["r²SCAN+rVV10 relaxation of a clean slab (96 atoms): 56 s on 16 vCPUs (AMD EPYC).", "search for sites and paths on the learned potential PET-MAD-S v1.6.0 (97 atoms): 154 s on 8 vCPUs (AMD EPYC).", "r²SCAN+rVV10 single points that steer the search in the DFT code, 8 runs (97 atoms): 11 to 21 s each on one H100.", "search for sites and paths on the learned potential PET-OMat-S v1.0.0, corrected to the DFT points so far, 4 runs (97 atoms): 133 to 392 s each on 8 vCPUs (AMD EPYC).", "r²SCAN+rVV10 points that settle a minimum, and its search for lower states, in the DFT code (97 atoms): 75 s on one H100.", "r²SCAN+rVV10 points that settle a saddle, and its search for lower states, in the DFT code, 2 runs (97 atoms): 50 to 56 s each on one H100.", "r²SCAN+rVV10 single point of a clean slab, with the search for lower states, in the DFT code (96 atoms): 42 s on 16 vCPUs (AMD EPYC).", "r²SCAN+rVV10 states of a free atom in the DFT code (1 atoms): 197 s on 8 vCPUs (Intel Xeon).", "r²SCAN+rVV10 single point of a clean slab, for its band edges, in the DFT code (96 atoms): 10 s on one H200.", "r²SCAN+rVV10 single points for the adatom's vibrations in the DFT code, 3 runs (97 atoms): 21 to 32 s each on one H100.", "rev-vdW-DF2 relaxation of a clean slab, 2 runs (96 atoms): 24 to 69 s each on 16 vCPUs (AMD EPYC).", "rev-vdW-DF2 single point of a clean slab, with the search for lower states, in the DFT code (96 atoms): 47 s on 16 vCPUs (AMD EPYC).", "rev-vdW-DF2 states of a free atom in the DFT code (1 atoms): 54 s on 8 vCPUs (AMD EPYC 9755).", "rev-vdW-DF2 points that settle a minimum, and its search for lower states, in the DFT code (97 atoms): 36 s on one H100.", "rev-vdW-DF2 points that settle a saddle, and its search for lower states, in the DFT code, 2 runs (97 atoms): 26 s each on one H100.", "PBEsol relaxation of a clean slab, 2 runs (96 atoms): 17 to 50 s each on 16 vCPUs (AMD EPYC).", "PBEsol single point of a clean slab, with the search for lower states, in the DFT code (96 atoms): 44 s on 16 vCPUs (AMD EPYC).", "PBEsol states of a free atom in the DFT code (1 atoms): 20 s on 8 vCPUs (AMD EPYC 9755).", "PBEsol points that settle a minimum, and its search for lower states, in the DFT code (97 atoms): 41 s on one H100.", "PBEsol points that settle a saddle, and its search for lower states, in the DFT code, 2 runs (97 atoms): 26 to 50 s each on one H100.", "HSE06+D3(BJ) single point of a clean slab, with the search for lower states, in the DFT code (96 atoms): 28 s on one H100.", "HSE06+D3(BJ) states of a free atom in the DFT code (1 atoms): 75 s on 8 vCPUs (Intel Xeon 6975P-C).", "HSE06+D3(BJ) single point of a clean slab, for its band edges, in the DFT code (96 atoms): 8 s on one H100.", "HSE06+D3(BJ) single points, with the search for lower states, in the DFT code (97 atoms): 70 s on one H100."]}